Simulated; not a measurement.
{"formula": "Hf4CoPd", "space_group": "P4/mcc", "property": "magnetic ground state among collinear orders", "method": {"name": "r²SCAN", "program": "dft", "known_error": "On metals of V to Ni other than oxides and halides in our tests, it told rightly whether a magnet has a net moment or is an antiferromagnet in 82 of 96, made strong magnets' net moments 14% too large on average, and gave moments to 13 of 22 that have no magnetic order. Its competing phases and elements may have used any of our builds. Put on one zero, their energies agreed within 0.13 meV per atom in nine of ten, but about one magnetic run in fifty ended in another state."}, "notes": ["The moments are spins alone, and a site's is that within a sphere whose radius is about 0.4 of its atom's shortest bond.", "The values with spin–orbit coupling rest on a further run, with no atom moved and the spins started along c. All the others leave it out.", "r²SCAN puts the magnetic metals Cr, Fe and Co too low in energy beside many of their compounds, so one that has been made can seem unstable, most of all where that element is among its competing phases.", "Plain r²SCAN's moments in the antiferromagnetic metals that we tested were about right where the measured ones are large, but 1 to 2 μB too high where those are about 2 μB or less. Plain r²SCAN also gives moments, small or large, to many metals that have no magnetic order."], "caution": "Some of these results are doubtful; see the notes after them.", "structure": {"cell": {"a": 6.419, "c": 5.429}, "sites": [["Hf", "8m", 0.1528, 0.3212, 0], ["Co", "2a", 0, 0, 0.25], ["Pd", "2c", 0.5, 0.5, 0.25]], "relaxed_in": "r²SCAN", "starting_structure": "a calculated one from the Alexandria database"}, "values": {"magnetic_order": "antiferromagnetic", "kind_of_order_is_decided_in_this_method": false, "net_moment_μB_per_formula_unit": 0.0, "site_moments_μB": {"Co": [0.32, -0.32]}, "with_spin_orbit": {"sizes_of_spin_moments_μB": {"Co": 0.26}}, "without_it_on_the_same_k_points": {"sizes_of_spin_moments_μB": {"Co": 0.3}}, "list_of_orders": [{"order": "the ground state's order (spins opposed in all of the Co–Co pairs at 2.71 Å)", "energy_meV_per_magnetic_atom": -1.4}, {"order": "no moments", "energy_meV_per_magnetic_atom": 0}]}, "ground_state": {"method": "r²SCAN", "program": "dft", "energy_above_hull_meV_per_atom": 57}, "notes_on_the_results": {"notes": ["By their coarse meshes of k-points, the list's energies can be several meV off.", "The magnetic order is undecided, since the lowest states are too close to rank with confidence. The values are for one of them. Spins are opposed in all of the Co–Co pairs at 2.71 Å. The spins form alternating (112) layers, 2.3 Å apart. DFT often gives a metal weak moments that the real one lacks, so this one's may not be real.", "This is the lowest state found from ten collinear starts. The list's distances and energies, per Co, are from rougher runs with fewer k-points, on the structure relaxed from parallel spins. With the full k-points, and relaxed only where that promised a gain, this state lies 1.1 meV per Co below the state without moments. Relaxing this order promised next to no gain, so its structure is the one to which the parallel start relaxed."]}}